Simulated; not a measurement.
{"formula": "Ga2AsP", "space_group": "I-42d", "property": "shifts of the vibrations at Γ with pressure", "method": {"name": "harmonic modes at Γ, from force constants by perturbation theory in r²SCAN, in cells with 2% less and more volume, with the shape and atoms relaxed", "program": "The DFT code, with our own scripts for the modes and their slopes", "known_error": "In our tests on 14 insulators without moments, half of 62 measured slopes, all under 10 cm⁻¹ per GPa, were met within 0.4, and nine in ten within 1.1."}, "notes": ["A Grüneisen parameter is −d ln ν/d ln V, and a slope is that times the frequency over the bulk modulus, both at zero pressure and 0 K.", "In our tests, two codes' Grüneisen parameters differed by up to 0.15 for lines above 170 cm⁻¹, and mostly by up to 0.4 for those from 90 to 150, and none under 90 was compared. For a line near 90 cm⁻¹ that pressure softens fast, they were −5.9 and −4.4.", "Polar modes are taken at their transverse frequencies.", "The remaining notes are on the crystal's structure and ground state.", "The gap in r²SCAN is typically 20 to 30% too narrow, by our tests."], "structure": {"cell": {"a": 5.558, "c": 11.104}, "sites": [["Ga", "8d", 0.2621, 0.25, 0.125], ["As", "4a", 0, 0, 0], ["P", "4b", 0, 0, 0.5]], "relaxed_in": "r²SCAN", "starting_structure": "a calculated one from the Alexandria database"}, "values": {"highest_mode_slope_cm-1_per_GPa": 6.3, "highest_mode_gruneisen_parameter": 1.37, "least_gruneisen_parameter_of_modes_from_50_cm-1": -0.8, "modes": [{"frequency_cm-1": 92, "symmetry": "E", "allowed_in": "Raman and infrared", "gruneisen_parameter": -0.8, "slope_cm-1_per_GPa": -0.9, "kinetic_energy_and_motion": "Ga 64%, As 31%"}, {"frequency_cm-1": 118, "symmetry": "E", "allowed_in": "Raman and infrared", "gruneisen_parameter": 0.1, "slope_cm-1_per_GPa": 0.2, "kinetic_energy_and_motion": "Ga 81%"}, {"frequency_cm-1": 129, "symmetry": "B1", "allowed_in": "Raman", "gruneisen_parameter": 0.1, "slope_cm-1_per_GPa": 0.1, "kinetic_energy_and_motion": "Ga 63%, As 31%"}, {"frequency_cm-1": 132, "symmetry": "B2", "allowed_in": "Raman and infrared", "gruneisen_parameter": 0.1, "slope_cm-1_per_GPa": 0.1, "kinetic_energy_and_motion": "Ga 71%, As 18%"}, {"frequency_cm-1": 209, "symmetry": "A1", "allowed_in": "Raman", "gruneisen_parameter": 1.15, "slope_cm-1_per_GPa": 3.0, "kinetic_energy_and_motion": "Ga 100%"}, {"frequency_cm-1": 210, "symmetry": "A2", "allowed_in": "neither Raman nor infrared", "gruneisen_parameter": 1.13, "slope_cm-1_per_GPa": 3.0, "kinetic_energy_and_motion": "Ga 100%"}, {"frequency_cm-1": 232, "symmetry": "E", "allowed_in": "Raman and infrared", "gruneisen_parameter": 1.37, "slope_cm-1_per_GPa": 4.0, "kinetic_energy_and_motion": "As 70%, Ga 21%; stretches Ga–As"}, {"frequency_cm-1": 244, "symmetry": "B1", "allowed_in": "Raman", "gruneisen_parameter": 1.41, "slope_cm-1_per_GPa": 4.3, "kinetic_energy_and_motion": "As 69%, Ga 29%; stretches Ga–As"}, {"frequency_cm-1": 245, "symmetry": "A2", "allowed_in": "neither Raman nor infrared", "gruneisen_parameter": 1.01, "slope_cm-1_per_GPa": 3.1, "kinetic_energy_and_motion": "Ga 100%"}, {"frequency_cm-1": 260, "symmetry": "B2", "allowed_in": "Raman and infrared", "gruneisen_parameter": 1.4, "slope_cm-1_per_GPa": 4.5, "kinetic_energy_and_motion": "As 52%, Ga 48%; stretches Ga–As"}, {"frequency_cm-1": 263, "symmetry": "E", "allowed_in": "Raman and infrared", "gruneisen_parameter": 1.43, "slope_cm-1_per_GPa": 4.7, "kinetic_energy_and_motion": "As 59%, Ga 40%; stretches Ga–As"}, {"frequency_cm-1": 339, "symmetry": "E", "allowed_in": "Raman and infrared", "gruneisen_parameter": 1.35, "slope_cm-1_per_GPa": 5.7, "kinetic_energy_and_motion": "P 81%, Ga 18%; stretches Ga–P"}, {"frequency_cm-1": 357, "symmetry": "B2", "allowed_in": "Raman and infrared", "gruneisen_parameter": 1.42, "slope_cm-1_per_GPa": 6.3, "kinetic_energy_and_motion": "P 75%, Ga 25%; stretches Ga–P"}, {"frequency_cm-1": 357, "symmetry": "B1", "allowed_in": "Raman", "gruneisen_parameter": 1.39, "slope_cm-1_per_GPa": 6.2, "kinetic_energy_and_motion": "P 92%; stretches Ga–P"}, {"frequency_cm-1": 370, "symmetry": "E", "allowed_in": "Raman and infrared", "gruneisen_parameter": 1.37, "slope_cm-1_per_GPa": 6.3, "kinetic_energy_and_motion": "P 80%, Ga 19%; stretches Ga–P"}], "bulk_modulus_GPa": 80, "percent_change_of_axes_for_1_percent_of_volume": {"a": 0.34, "c": 0.33}}, "ground_state": {"method": "r²SCAN", "program": "dft", "energy_above_hull_meV_per_atom": 3, "magnetic_order": "none"}, "notes_on_the_results": {"notes": ["A separate calculation of its harmonic spectrum, by frozen waves, found no imaginary mode at its own wavevectors.", "The remaining notes are on the crystal's structure and ground state.", "An estimate puts this formula's other structure higher. It rests on a stored DFT result in the DFT code's r²SCAN+rVV10, shifted by a fit to the scale of the DFT code's r²SCAN. Only the shift depends on a structure that a learned potential relaxed."]}, "run_times": {"this_property": ["r²SCAN relaxation in a fixed cell, 5 runs (8 atoms, 245 k-points): from 13 s (1 step) to 25 s (2 steps) on 4 vCPUs (AMD EPYC), summing to 86 s.", "r²SCAN DFPT Γ-point phonons with their ground state, 3 runs (8 atoms, 5×5×5 k-mesh): 17 to 24 s each on 16 vCPUs (AMD EPYC), summing to 65 s.", "Together these used 23 vCPU-minutes."]}}